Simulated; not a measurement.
{"material": "amorphous TiO₂", "defect": "Hf in place of Ti", "method": "These results are calculated by density functional theory, in the hybrid HSE06 unless a key names another functional. The film is modelled by 6 periodic cells, with no surface, which were chosen from 8 for a low energy and a wide gap. First the learned potential PET-MAD-S 1.6 quenched them from the melt at about 50 K/ps, with springs to keep hot anions from pairing. r²SCAN then aged each by keeping whichever of over 100 local disturbances lowered it, and r²SCAN+rVV10 relaxed it to zero stress. Plain r²SCAN then relaxed its atoms once more. Each site is a random Ti atom of a cell. The film only relaxes about the defect, and isn't melted or annealed with it, so an impurity that was there during growth may be bonded otherwise. Our plane-wave PAW DFT code relaxed each charge at fixed volume and spin, first in r²SCAN (500 eV) from distorted starts and from the neighbouring charges' structures, and then in HSE06 (450 eV) from the best of those, at Γ. Spin–orbit coupling and zero-point motion are left out. Charged cells have Kumagai and Oba's correction, and vertical levels that of Gake et al., both in our own code, with the film's dielectric constants from perturbation theory in r²SCAN, at Γ in one to three of its cells.", "known_error": "In our tests, mostly on vacancies, H and main-group guests in oxides and nitrides, a site's thermodynamic level in HSE06 moved by 0.05 eV in VASP at the same structures (root mean square), by 0.2 in a cell four times as large, and by 0.2 with 60% more starts, which moved a mean of six sites by 0.1. Most hardly moved, and a few by 1 eV or more. Those starts moved HSE06's vertical levels by 0.4 eV, and formation energies in both HSE06 and r²SCAN by 0.2, apart from two sites in Si₃N₄. Where we compared them, HSE06's gaps of such cells lay from about 1.5 eV under measured ones (SiO₂ and AlN) to about 1 over (Nb₂O₅), so whether a level near an edge is in a real film's gap isn't settled.", "check_against_measurements": "In HSE06, eleven vertical levels in amorphous oxides were 0.9 eV from measured absorption, photoemission and detrapping energies (root mean square), which misses our bar of 0.6, though an absorption also has the attraction that these leave out. The error in a change was 1.2 eV, against 2.1 for predicting none. HSE06's thermodynamic levels in two silicate glasses failed against redox potentials in melts: under 80% of pairs were in order, and changes were worse than predicting none. A melt compensates each charge and these cells don't, and the errors follow the defect's charge, by about 1 eV for each unit.", "definitions": "A level is the Fermi level at which two relaxed charges are equal in energy, whatever barrier lies between them. A vertical level keeps the atoms of its first charge, and has no attraction between electron and hole. Each method's edges are its own highest filled and lowest empty levels of the same cell with nothing added. They can be tail states, and they and the film's own traps can lie on the miscoordinated atoms that a fast quench leaves. U is the level at which a charge gains an electron less that at which it loses one. It is given only at sites where every carrier is on or beside the defect, and the spin on the Hf changes in both steps with no bond between anions made or broken, so its mean needn't be the difference of the mean levels. A carrier counts as spread if under about half of it lies in a sphere of 15 atoms' volume. So small a cell can't hold a shallow, hydrogen-like state. A state with no unpaired electron is spin-restricted. Each method has its own state of each charge, which is the lowest that it found, except that one with a spread carrier has to be 0.7 eV lower to count, and one with a carrier trapped elsewhere 0.5 eV. Charges that weren't tried can be lower, as the film itself can trap further carriers. A bond is any contact within 0.45 Å of the covalent radii's sum that no third atom bridges at over 80°. Formation energies have the Fermi level at the method's own valence edge, and exchange atoms with hcp Hf and ω-Ti. They leave out what the glass itself gained, where undoing the defect shows a gain. If the Hf held all the change, its formal valence would be the charge plus 4. An atom's spin or share is that in its Voronoi cell.", "charges_tried": ["+1", "0", "−1"], "site": "6 of 6", "place_angstrom": [6.29, 7.83, 6.63], "bonds_of_the_Ti_that_was_there_in_r2scan": "O at 1.87, O at 1.92, O at 1.94, O at 1.95, O at 2.05, O at 2.13 Å", "the_host_cells_atoms_by_number_of_bonds_in_r2scan": {"O": {"2": 15, "3": 45, "4": 12}, "Ti": {"5": 8, "6": 23, "7": 5}}, "structure_before_relaxing_made_from_the_r2scan_host": {"lattice_angstrom": [[10.582, -0.169, -0.152], [-0.168, 10.951, 0.12], [-0.153, 0.122, 10.548]], "positions_angstrom": {"O1": [-0.01, 3.15, 8.22], "O2": [9.37, 5.27, 8.88], "O3": [4.66, -0.02, 1.69], "O4": [3.52, 3.83, 6.7], "O5": [1.16, 2.45, 2.52], "O6": [7.96, 3.39, 7.78], "O7": [9.93, 7.89, 6.51], "O8": [0.43, 7.26, 8.75], "O9": [1.83, 9.92, 9.15], "O10": [1.32, 9.81, 6.56], "O11": [4.61, 10.17, 10.16], "O12": [5.74, 5.97, 4.16], "O13": [5.62, 3.78, 8.56], "O14": [8.03, 3.57, 0.27], "O15": [0.67, 0.61, 4.63], "O16": [9.16, 1.46, 3.09], "O17": [7.42, 1.65, 5.21], "O18": [1.47, 5.74, 0.22], "O19": [4.72, 2.76, 0.78], "O20": [10.18, -0.33, 0.87], "O21": [1.76, 2.77, 5.14], "O22": [5.36, 8.09, 8.54], "O23": [0.26, 4.29, 3.61], "O24": [9.64, 9.71, 8.53], "O25": [5.68, 10.99, 4.35], "O26": [4.63, 3.5, 3.89], "O27": [6.1, 4.71, 1.46], "O28": [6.47, 1.17, 0.17], "O29": [2.71, 4.11, 1.88], "O30": [10.23, 8.82, 3.35], "O31": [8.55, 1.42, 9.38], "O32": [7.33, 10.29, 2.22], "O33": [3.77, 10.02, 7.43], "O34": [6.11, 7.77, 0.71], "O35": [7.59, 6.44, 2.45], "O36": [2.42, 8.8, 2.45], "O37": [0.41, 1.0, 9.59], "O38": [1.6, 11.02, 2.26], "O39": [7.51, 7.66, 5.13], "O40": [1.88, 4.78, 8.23], "O41": [8.64, 7.13, 0.03], "O42": [3.81, 5.35, 9.89], "O43": [2.73, 7.62, 7.74], "O44": [9.64, 6.5, 4.27], "O45": [8.19, 5.31, 6.35], "O46": [0.36, 5.3, 6.32], "O47": [4.0, 1.53, 8.75], "O48": [7.36, 9.68, 10.12], "O49": [9.75, 5.23, 1.09], "O50": [1.84, 1.57, 7.21], "O51": [6.51, 9.68, 6.74], "O52": [2.88, 5.04, 4.55], "O53": [3.11, 10.13, 4.9], "O54": [6.7, 5.86, 9.69], "O55": [5.56, 5.92, 6.8], "O56": [6.58, 1.99, 2.82], "O57": [8.51, 10.13, 4.84], "O58": [3.34, 1.38, 3.77], "O59": [4.65, 8.32, 5.73], "O60": [1.79, 7.45, 5.09], "O61": [7.66, 7.31, 7.89], "O62": [5.93, 3.48, 5.94], "O63": [0.57, 8.12, 0.8], "O64": [5.29, 8.68, 2.81], "O65": [2.96, 7.82, 10.3], "O66": [0.15, 3.09, 0.41], "O67": [2.66, 1.29, 0.13], "O68": [7.97, 4.11, 4.16], "O69": [9.87, 2.75, 5.64], "O70": [4.68, 1.25, 6.09], "O71": [1.31, 6.26, 2.64], "O72": [4.0, 6.35, 1.9], "Ti73": [6.78, 5.05, 8.0], "Ti74": [7.83, 5.43, 0.76], "Ti75": [2.17, 0.76, 5.47], "Ti76": [6.95, 7.91, 9.56], "Ti77": [10.16, 6.58, 10.28], "Ti78": [2.37, 7.3, 1.41], "Ti79": [5.65, 1.98, 4.56], "Ti80": [6.58, 2.72, 1.18], "Ti81": [0.74, 4.36, 1.75], "Ti82": [4.63, 4.91, 5.28], "Ti83": [11.09, 9.3, 1.92], "Ti84": [7.84, 5.87, 4.22], "Ti85": [0.95, 1.36, 0.87], "Ti86": [4.27, 4.63, 0.94], "Ti87": [-0.04, 2.32, 4.13], "Ti88": [3.79, 9.01, 8.99], "Ti89": [0.86, 6.01, 4.39], "Ti90": [5.02, 10.27, 5.98], "Ti91": [7.78, 0.33, 3.63], "Ti92": [4.69, 2.73, 7.41], "Ti93": [8.13, 3.26, 5.85], "Ti94": [9.2, 3.14, 9.23], "Ti95": [3.24, 10.59, 3.04], "Ti96": [9.7, 6.07, 7.18], "Ti97": [2.78, 3.29, 3.62], "Ti98": [9.21, 8.47, 4.88], "Ti99": [4.68, 1.02, -0.04], "Ti100": [2.35, 6.23, 9.11], "Ti101": [1.21, 3.59, 6.98], "Ti102": [0.48, 9.05, 8.02], "Ti103": [9.09, -0.21, 9.76], "Ti104": [2.06, 0.79, 8.9], "Ti105": [2.75, 8.54, 6.1], "Ti106": [5.65, 6.99, 2.47], "Ti107": [5.99, 9.63, 1.24], "Hf108": [6.29, 7.83, 6.63]}}, "gap_in_hse06_ev": 4.19, "gap_in_r2scan_ev": 2.93, "levels": [{"charges": "+1/0", "above_valence_edge_in_hse06_ev": 0.74, "below_conduction_edge_in_hse06_ev": 3.44, "above_valence_edge_in_r2scan_ev": 0.05, "notes_on_hse06": ["Here the spin changes on the atoms beside the Hf, and hardly on the Hf itself."]}, {"charges": "0/−1", "above_valence_edge_in_hse06_ev": 3.5, "below_conduction_edge_in_hse06_ev": 0.69, "above_valence_edge_in_r2scan_ev": 2.89, "notes_on_hse06": ["Here a carrier lies mainly on the film's atoms beyond the defect's first neighbours at charge −1, in a trap that the film has anyway or that the defect made."]}], "vertical_levels": [{"from_charge": "+1", "to_charge": "0", "above_valence_edge_in_hse06_ev": 2.22, "below_conduction_edge_in_hse06_ev": 1.97}], "states_in_hse06": [{"charge": "+1", "unpaired_electrons": 1, "carriers": "on or beside the defect", "lowest_of_the_charges_tried_at_fermi_levels": "below 0.74 eV", "formation_energy_in_r2scan_ev": -1.22, "correction_included_in_hse06_ev": 0.22, "bonds_of_the_added_Hf": "O at 2.01, O at 2.03, O at 2.06, O at 2.08, O at 2.18, O at 2.18 Å", "atoms_with_most_spin": [{"atom": "O61", "spin": 0.63, "from_the_added_atom_angstrom": 2.2, "bonds": "Ti at 2.01, Hf at 2.18, Ti at 2.38 Å"}, {"atom": "O54", "spin": 0.36, "from_the_added_atom_angstrom": 3.5, "bonds": "Ti at 1.87, Ti at 2.06, Ti at 2.20 Å"}], "other_minima": [{"uncorrected_energy_over_this_in_hse06_ev": 0.09, "unpaired_electrons": 1}], "unpaired_electrons_tried_in_either_method": [1], "starts": {"HSE06": 4, "r²SCAN": 9}, "largest_force_ev_per_angstrom": 0.015, "relaxed_positions_of_atoms_that_moved_over_0.15_angstrom": {"O2": [9.51, 5.24, 8.91], "O13": [5.54, 3.58, 8.66], "O27": [6.07, 4.77, 1.31], "O54": [6.82, 5.85, 9.44], "O55": [5.42, 5.82, 6.85], "O61": [7.83, 7.3, 8.03], "Ti73": [6.61, 4.74, 7.94], "Ti76": [6.95, 8.02, 9.69], "Ti92": [4.59, 2.61, 7.4], "Ti107": [5.9, 9.6, 1.39]}}, {"charge": "0", "unpaired_electrons": 0, "lowest_of_the_charges_tried_at_fermi_levels": "above 0.74 eV and below 3.50 eV", "formation_energy_in_r2scan_ev": -1.17, "bonds_of_the_added_Hf": "O at 2.04, O at 2.06, O at 2.06, O at 2.06, O at 2.10, O at 2.21 Å", "unpaired_electrons_tried_in_either_method": [0], "starts": {"HSE06": 1, "r²SCAN": 7}, "largest_force_ev_per_angstrom": 0.014, "relaxed_positions_of_atoms_that_moved_over_0.15_angstrom": {"O13": [5.54, 3.59, 8.65], "O39": [7.6, 7.69, 4.99], "O55": [5.47, 5.81, 6.89], "O61": [7.82, 7.47, 7.96], "Ti73": [6.63, 4.82, 8.06]}}, {"charge": "−1", "unpaired_electrons": 1, "carriers": "some trapped elsewhere in the film", "lowest_of_the_charges_tried_at_fermi_levels": "above 3.50 eV", "formation_energy_in_r2scan_ev": 1.71, "correction_included_in_hse06_ev": -0.15, "bonds_of_the_added_Hf": "O at 2.05, O at 2.05, O at 2.06, O at 2.06, O at 2.10, O at 2.21 Å", "atoms_with_most_spin": [{"atom": "Ti101", "spin": 0.82, "from_the_added_atom_angstrom": 6.5, "bonds": "O at 1.92, O at 1.97, O at 2.06, O at 2.11, O at 2.20, O at 2.22, O at 2.36 Å"}], "unpaired_electrons_tried_in_either_method": [1], "starts": {"HSE06": 2, "r²SCAN": 8}, "largest_force_ev_per_angstrom": 0.02, "relaxed_positions_of_atoms_that_moved_over_0.15_angstrom": {"O13": [5.54, 3.57, 8.64], "O39": [7.59, 7.69, 4.98], "O55": [5.45, 5.8, 6.89], "O61": [7.82, 7.49, 7.97], "Ti73": [6.63, 4.81, 8.05], "Ti94": [9.35, 3.17, 9.2]}}]}